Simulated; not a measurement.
{"formula": "Pu2Te4O11Cl2", "space_group": "P-1", "property": "magnetic ground state among collinear orders", "method": {"name": "r²SCAN+U (U = 1 eV on Pu)", "program": "dft", "known_error": "Our tests don't give its error for the magnetic order of a compound of Np or Pu, and it can choose the wrong order, or give one to a crystal that really has none."}, "notes": ["The moments are spins alone, and a site's is that within a sphere whose radius is about 0.4 of its atom's shortest bond.", "A label such as Pu1 counts that element's sites, in the structure's order.", "The values with spin–orbit coupling rest on a further run, with no atom moved and the spins started along c. All the others leave it out. A small change in an actinide's spin doesn't show that the coupling matters little.", "The moments on plutonium are the spins alone, without the orbital moment, which opposes the spin and is usually as large or larger. The real moments on plutonium, and their order, may be quite different, or they may vanish."], "caution": "Some of these results are doubtful; see the notes after them.", "structure": {"cell": {"a": 8.105, "b": 9.655, "c": 10.562, "alpha": 110.36, "beta": 108.3, "gamma": 97.16}, "sites": [["Pu", "2i", 0.122, 0.3769, 0.3807], ["Pu", "2i", 0.3781, 0.1145, 0.1189], ["Te", "2i", -0.0021, 0.2688, 0.9956], ["Te", "2i", 0.2027, 0.0361, 0.74], ["Te", "2i", 0.2552, 0.5056, 0.7901], ["Te", "2i", 0.4729, 0.7498, 0.444], ["Cl", "2i", 0.0953, 0.863, 0.371], ["Cl", "2i", 0.3542, 0.5926, 0.1041], ["O", "2i", 0.0574, 0.8438, 0.6771], ["O", "2i", 0.0759, 0.6095, 0.8364], ["O", "2i", 0.1092, 0.4975, 0.6049], ["O", "2i", 0.1664, 0.2555, 0.1643], ["O", "2i", 0.1808, 0.9039, 0.0615], ["O", "2i", 0.1584, 0.1344, 0.913], ["O", "2i", 0.3135, 0.5736, 0.4124], ["O", "2i", 0.3303, 0.333, 0.5587], ["O", "2i", 0.4026, 0.0106, 0.8814], ["O", "2i", 0.4316, 0.6754, 0.8367], ["O", "2i", 0.4569, 0.163, 0.3513]], "relaxed_in": "r²SCAN+U (U = 1 eV on Pu)", "starting_structure": "a measured one from the Crystallography Open Database"}, "values": {"magnetic_order": "ferrimagnetic", "kind_of_order_is_decided_in_this_method": false, "net_moment_μB_per_formula_unit": 0.0, "site_moments_μB": {"Pu1": 3.49, "Pu2": -3.52}, "with_spin_orbit": {"sizes_of_spin_moments_μB": {"Pu": 3.34}}, "without_it_on_the_same_k_points": {"sizes_of_spin_moments_μB": {"Pu": 3.5}}, "list_of_orders": [{"order": "spins opposed in none of the Pu2–Pu2 pairs at 3.93 Å, all of the Pu1–Pu2 pairs at 4.29 Å, none at 5.59 Å and none of the Pu1–Pu1 pairs at 8.69 Å", "energy_meV_per_magnetic_atom": -0.7}, {"order": "spins opposed in none of the Pu2–Pu2 pairs at 3.93 Å, all of the Pu1–Pu2 pairs at 4.29 Å, none at 5.59 Å and all of the Pu1–Pu1 pairs at 8.69 Å", "energy_meV_per_magnetic_atom": -0.7}, {"order": "spins opposed in all of the Pu2–Pu2 pairs at 3.93 Å, all of the Pu1–Pu2 pairs at 4.29 Å, half at 5.59 Å and all of the Pu1–Pu1 pairs at 8.69 Å", "energy_meV_per_magnetic_atom": -0.5}, {"order": "the ground state's order (spins opposed in none of the Pu2–Pu2 pairs at 3.93 Å, all of the Pu1–Pu2 pairs at 4.29 Å, all at 5.59 Å and none of the Pu1–Pu1 pairs at 8.69 Å)", "energy_meV_per_magnetic_atom": -0.4}, {"order": "parallel spins", "energy_meV_per_magnetic_atom": 0}]}, "ground_state": {"method": "r²SCAN+U", "program": "dft", "energy_above_hull_meV_per_atom": 0}, "notes_on_the_results": {"notes": ["By their coarse meshes of k-points, the list's energies can be several meV off.", "The lowest orders that were compared lie within 1 meV per magnetic atom of each other, so in this method the crystal would order only below about 10 K, if at all, unless other pairs of spins couple more strongly.", "The magnetic order is undecided, since the lowest states are too close to rank with confidence. One of them has a net moment of 8.0 μB per formula unit, and the values are for another. Its opposed Pu moments are equal, as in an antiferromagnet, and it counts as ferrimagnetic only because no symmetry relates their sites. Spins are parallel out to 4.01 Å, and opposed in all of the Pu1–Pu2 pairs at 4.29 Å and in all at 5.59 Å.", "No state is clearly lower than this one, of those found from 34 collinear starts. The list's distances and energies, per Pu, are from rougher runs with fewer k-points, on the structure relaxed from parallel spins. With the two compared states relaxed and with the full k-points, this state lies 0.3 meV per Pu below parallel spins. The gap depends on the order: in r²SCAN+U and on the same k-points, another state, with a net moment of 8.0 μB per formula unit, has a gap that is 0.16 eV narrower. The list leaves out further states, from −0.4 up.", "The electrons with a U may settle in several states, and this is the lowest that a search found in this cell."]}}